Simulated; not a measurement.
{"material": "amorphous Ge₈Se₉₂", "family": "selector and phase-change alloys", "design": {"base": "Se", "second": "Ge", "second_percent": 8, "third": null, "third_percent": 0, "fourth": null, "fourth_percent": 0}, "nominal_atomic_percent": {"Ge": 8.0, "Se": 92.0}, "method": "One cell of this glass, which learned potentials quenched from the melt and DFT then relaxed. One cell's values scatter about the glass's. The melts were cooled under a load, which was chosen to bring six trial glasses near their measured densities. So fast a quench leaves more disorder than a real glass has, and the composition may really crystallise or unmix. VASP then calculated the cells in r²SCAN+rVV10 at one k-point, without spin. A cell counts as relaxed if no force is over 0.15 eV/Å. A learned potential proposes how the ions follow a strain or a field, and directions in which it slides are pinned. That can leave one cell's modulus a fifth too high. The moduli are Voigt's averages, an upper bound. Neighbours are counted within 0.4 Å of the sum of their covalent radii but not across four-membered rings, and their means are over the atoms. The mean bond length averages each kind of bond's median. The formation energy is from the elements' crystals and molecules, whose runs had their own cutoff and k-meshes, with no correction. The electrons' responses are plain r²SCAN's. The spectrum is of independent electrons on a finer mesh, with the empty bands raised by HSE06's shift. Tauc's line is fitted where α is 100,000 to 400,000 per cm. The index is at 1550 nm, from that spectrum alone. The index leaves out the defects' absorption, below the Tauc gap or under 0.25 eV in r²SCAN. A nearly gapless cell's index can be a fifth from the others'.", "check_against_measurements": {"summary": "Against measurements on chalcogenide films and glasses, this method's mean error, and its root-mean-square error in a change, were: density 3% low and 4% (32 cases, and 1 with no value); Young's modulus 14% low and 20% (32 cases); index 7% high and 11% (18 cases); dielectric constant κ 4% high and 24% (8 cases, and 2 with no value); Tauc gap 22% low and 29% (27 cases). Over amorphous materials of all sorts, they were 1% high and 2% for 50 bond lengths, and 1% high and 13% for 53 coordination numbers. Between like materials the Tauc gap did no better than predicting no change. There were too few cases to judge dielectric constant κ. No formation energy or thermal conductivity was compared.", "properties": {"density": {"bar": "met", "least_change_taken_as_resolved": "10%"}, "Young's modulus": {"bar": "missed, with an error in a change of 20%, against a bar of 13% and 44% for predicting no change", "least_change_taken_as_resolved": "22%"}, "refractive index": {"bar": "missed, with an error in a change of 11%, against a bar of 3.5% and 22% for predicting no change", "least_change_taken_as_resolved": "13%"}, "mean bond length": {"bar": "missed, with an error in a change of 2.7% among films, against a bar of 2% and 22% for predicting no change", "least_change_taken_as_resolved": "4%"}, "mean coordination number": {"bar": "missed, with an error in a change of 13% (15% among films), against a bar of 10% and 69% for predicting no change", "least_change_taken_as_resolved": "17%"}}, "failed": {"Tauc gap, between like materials": "an error in a change of 29%, against a bar of 9% and 24% for predicting no change"}}, "atoms_in_the_cell": {"Ge": 8, "Se": 92}, "density_g_per_cm3": 4.122, "youngs_modulus_gpa": 10.202, "mean_coordination": 2.16, "mean_bond_length_angstrom": 2.366, "formation_energy_ev_per_atom": 0.03, "refractive_index": 2.551, "tauc_gap_ev": 1.523, "bulk_modulus_gpa": 9.116, "shear_modulus_gpa": 3.883, "hse06_gap_between_levels_at_gamma_ev": 1.889, "failures": ["It gave no response to a field. The electrons didn't reach self-consistency."], "structure_from_the_learned_potential": {"cubic_cell_side_angstrom": 14.549, "positions_angstrom": {"Ge": [[3.291, 13.465, 13.192], [6.251, 9.141, 3.505], [2.592, 2.082, 14.279], [2.76, 8.998, 2.874], [2.251, 5.057, 14.51], [1.349, 9.494, 9.805], [12.75, 8.363, 13.18], [2.169, 3.291, 7.662]], "Se": [[3.803, 6.659, 13.787], [1.311, 1.944, 3.783], [5.072, 7.201, 8.589], [0.996, 14.045, 12.827], [11.829, 6.2, 2.591], [7.168, 5.687, 13.155], [4.341, 12.736, 7.899], [11.007, 8.056, 7.063], [5.061, 4.879, 12.764], [10.629, 7.72, 12.308], [1.852, 10.9, 11.703], [7.703, 4.265, 3.738], [8.14, 9.851, 4.828], [3.622, 6.825, 3.12], [6.891, 10.283, 9.674], [0.841, 0.612, 0.342], [4.081, 7.688, 10.664], [12.234, 4.192, 11.31], [12.452, 4.427, 6.427], [0.246, 5.991, 0.787], [12.747, 2.823, 2.463], [10.203, 9.039, 1.049], [7.403, 2.392, 11.576], [5.804, 9.475, 14.215], [7.013, 8.339, 1.382], [11.002, 4.192, 3.443], [3.994, 11.989, 11.474], [8.331, 1.579, 6.825], [5.312, 7.336, 4.79], [9.106, 10.619, 9.131], [10.032, 6.988, 14.458], [14.114, 6.388, 13.096], [4.514, 0.935, 13.458], [5.242, 1.746, 4.633], [14.306, 13.318, 8.722], [10.919, 2.603, 10.349], [1.588, 0.18, 9.194], [10.191, 8.497, 9.205], [11.588, 0.627, 7.052], [3.23, 3.524, 1.486], [10.339, 2.311, 13.92], [2.017, 9.288, 0.626], [7.028, 12.938, 13.123], [7.45, 7.23, 11.343], [8.07, 12.598, 1.324], [11.46, 0.328, 0.046], [0.213, 3.457, 9.04], [9.712, 13.851, 6.727], [10.256, 4.523, 7.219], [2.446, 11.76, 6.89], [4.119, 3.896, 8.885], [12.607, 9.193, 0.848], [12.524, 0.748, 3.441], [4.07, 2.14, 10.448], [6.142, 0.989, 6.724], [12.381, 0.018, 9.194], [2.332, 9.551, 7.659], [12.453, 12.232, 4.695], [1.585, 11.542, 1.1], [6.998, 5.99, 9.421], [11.268, 11.628, 2.702], [6.664, 14.236, 2.171], [7.354, 10.528, 12.883], [4.426, 10.642, 3.44], [9.096, 12.109, 3.468], [1.841, 7.199, 10.219], [2.335, 0.975, 7.089], [11.076, 11.617, 6.418], [5.575, 4.053, 4.744], [13.399, 10.3, 11.954], [10.55, 12.206, 12.11], [12.111, 13.88, 12.607], [7.377, 8.326, 6.648], [9.558, 6.468, 6.074], [6.102, 1.011, 10.162], [2.446, 4.782, 5.839], [3.603, 12.661, 0.85], [12.383, 7.743, 4.288], [7.234, 3.477, 1.577], [13.519, 9.599, 9.713], [0.924, 9.676, 4.262], [8.639, 13.408, 11.477], [5.804, 9.969, 7.511], [6.18, 12.19, 6.537], [13.76, 5.373, 8.142], [0.721, 4.156, 4.348], [1.766, 3.62, 12.67], [8.242, 1.403, 1.488], [8.742, 3.622, 10.145], [14.323, 0.778, 5.077], [11.952, 3.933, 13.749], [0.064, 7.639, 5.036]]}}, "structure_relaxed_by_dft": {"cubic_cell_side_angstrom": 14.676, "positions_angstrom": {"Ge": [[3.33, 13.467, 13.31], [6.083, 8.838, 3.545], [2.524, 2.042, 14.227], [2.653, 9.107, 2.979], [2.181, 5.087, 14.415], [1.762, 9.456, 9.865], [13.04, 8.904, 13.151], [2.066, 3.342, 7.886]], "Se": [[3.86, 6.626, 13.885], [1.114, 2.14, 3.902], [5.772, 7.084, 8.878], [1.024, 13.916, 12.827], [11.955, 6.587, 2.538], [7.38, 5.235, 13.372], [4.704, 12.992, 8.343], [11.082, 7.707, 7.147], [5.177, 4.869, 12.865], [10.785, 8.466, 12.529], [1.851, 11.078, 11.632], [7.052, 4.327, 3.058], [8.134, 9.179, 4.699], [3.322, 6.849, 3.214], [7.543, 10.647, 9.575], [0.79, 0.527, 0.111], [4.749, 7.996, 10.746], [11.842, 4.737, 11.447], [12.608, 4.291, 6.361], [0.18, 6.174, 0.445], [12.579, 3.039, 2.545], [10.701, 9.796, 1.05], [7.713, 1.66, 11.568], [5.696, 9.305, 14.447], [6.817, 8.05, 1.433], [10.909, 4.631, 3.227], [4.147, 11.923, 11.682], [8.127, 1.982, 6.279], [4.94, 7.237, 4.924], [9.796, 10.632, 8.961], [10.157, 7.758, 14.675], [14.181, 6.787, 12.93], [4.488, 0.869, 13.5], [4.764, 1.714, 4.55], [14.526, 13.406, 8.959], [11.245, 2.68, 10.662], [1.543, 0.299, 9.49], [10.468, 8.405, 9.33], [11.692, 0.562, 7.345], [2.954, 3.506, 1.356], [10.051, 2.682, 14.06], [1.909, 9.404, 0.721], [7.237, 12.767, 13.23], [8.233, 6.482, 11.481], [7.575, 12.224, 2.013], [11.775, 1.169, 0.023], [0.086, 3.529, 9.232], [10.145, 13.673, 6.553], [10.405, 4.12, 7.127], [2.698, 12.088, 7.41], [4.085, 3.986, 9.024], [13.055, 9.641, 0.757], [12.389, 1.087, 3.762], [4.236, 2.254, 10.614], [6.049, 1.281, 6.654], [12.446, 14.377, 9.405], [2.836, 9.795, 7.776], [12.679, 12.421, 4.101], [1.554, 11.69, 1.157], [7.278, 5.366, 9.699], [11.032, 12.829, 2.41], [6.704, 14.232, 2.84], [7.364, 10.321, 13.23], [4.486, 10.594, 3.432], [9.239, 11.665, 3.542], [2.516, 7.298, 10.484], [2.291, 1.02, 7.352], [11.45, 11.783, 5.966], [5.104, 3.981, 4.471], [13.488, 10.55, 11.424], [10.94, 12.45, 13.299], [12.145, 14.41, 12.888], [7.267, 8.376, 6.792], [9.544, 6.164, 6.296], [6.079, 0.817, 10.143], [2.337, 4.882, 6.078], [3.615, 12.737, 0.885], [12.452, 7.992, 4.38], [6.727, 2.88, 1.285], [14.071, 9.161, 9.616], [0.942, 9.877, 4.47], [9.09, 12.656, 11.846], [6.305, 10.378, 7.578], [6.147, 13.471, 6.563], [13.735, 5.333, 8.145], [0.683, 4.377, 4.46], [1.771, 3.597, 12.582], [8.179, 1.112, 1.765], [9.023, 2.754, 9.874], [14.286, 1.064, 5.298], [11.132, 4.688, 13.808], [14.653, 7.881, 5.211]]}}, "run_times": ["melt and quench on a learned NEP in LAMMPS, and an anneal on PET-MAD-S 1.6, 6 runs (100 atoms): 702 to 1,463 s each on 4 vCPUs (AMD EPYC, Intel Xeon).", "r²SCAN+rVV10 relaxation in VASP, 6 runs (100 atoms): 547 to 2,781 s each on 16 vCPUs (AMD EPYC, Intel Xeon).", "r²SCAN response to a field in VASP, with no result, 2 runs: 156 to 4,173 s each on 16 vCPUs (AMD EPYC, Intel Xeon).", "r²SCAN+rVV10 elastic constants in VASP, 6 runs (100 atoms): 641 to 1,392 s each on 16 vCPUs (AMD EPYC, Intel Xeon).", "HSE06 levels in VASP, 4 runs (100 atoms): 151 to 530 s each on 16 vCPUs (AMD EPYC, Intel Xeon).", "r²SCAN optical spectrum in VASP, 4 runs (100 atoms): 411 to 711 s each on 16 vCPUs (Intel Xeon).", "r²SCAN response to a field in VASP, 2 runs (100 atoms): 1,929 to 1,934 s each on 16 vCPUs (AMD EPYC, Intel Xeon).", "r²SCAN+rVV10 force constants in VASP, 2 runs (100 atoms): 396 to 436 s each on 16 vCPUs (AMD EPYC, Intel Xeon)."]}